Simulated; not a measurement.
{"formula": "Cu2Ag7", "space_group": "C2/m", "property": "optical response and colour of a metal", "method": {"name": "r²SCAN", "program": "dft", "known_error": "In our tests on 21 metals, its reflectance near 633 nm missed the measured one by 4 percentage points in the median, but by 19 to 28 in copper, TiN and AuAl₂, and in an earlier test by 38 in VN."}, "notes": ["The spectrum is that of independent particles, without local fields or spin–orbit coupling. The free electrons' damping isn't calculated, but taken as 0.1 eV. The transitions between bands are smeared by 0.1 eV, and their lifetimes, which would smooth peaks and dips, are left out.", "A reflectance is a flat surface's at normal incidence, and the colour is that of its mirror reflection in daylight. They and ε are means over polarisations. The film is free-standing and has that mean ε, and the sunlight is AM1.5G. The sphere is far smaller than the wavelength, and a value for a range is a mean over photon energy.", "r²SCAN puts the filled d bands of Cu and Ag too high, so any transitions from them begin too low, in a true metal by some tenths of an eV.", "The lowest plasmon is taken as the first energy at which ε₁ rises through zero with an ε₂ under 2, or under 5 if that zero is sharp."], "caution": "The crystal's structure or ground state is in some doubt; see the notes after the results.", "values": {"unscreened_plasma_energy_of_free_electrons_eV": 8.5, "least_unscreened_plasma_energy_over_polarisations_eV": 8.28, "polarisation_of_plasmon_and_onset": "none, as they are those of the mean ε", "lowest_plasmon_eV": null, "interband_onset_eV": null, "reflectance_percent": {"450 nm": 67, "550 nm": 85, "633 nm": 94, "650 nm": 95}, "permittivity_at_633_nm": {"ε1": -15, "ε2": 2.0}, "interband_ε2": {"0.5 eV": 24, "0.75 eV": 8.2, "1 eV": 3.2, "1.25 eV": 1.6, "1.5 eV": 0.92, "2 eV": 1.2, "3 eV": 3.0, "5 eV": 3.9}, "plasmonic_quality_−ε1/ε2_at_633_nm": 7.4, "colour_CIELAB": {"L*": 94, "a*": 0, "b*": 14, "C*": 14}, "sunlight_absorbed_by_an_opaque_piece_percent": 12, "daylight_through_a_10_nm_film_percent": 57, "width_of_hyperbolic_range_eV": 0.0, "absorption_of_a_small_sphere_in_water_um2_per_um3": {"400 to 700 nm": 41, "700 to 1350 nm": 0.49}, "mean_interband_ε2_from_800_to_2500_nm": 5.6}, "structure": {"cell": {"a": 9.6, "b": 2.879, "c": 11.402, "beta": 113.9}, "sites": [["Cu", "4i", 0.3123, 0, 0.4475], ["Ag", "2a", 0, 0, 0], ["Ag", "4i", 0.0104, 0, 0.6395], ["Ag", "4i", 0.3293, 0, 0.1197], ["Ag", "4i", 0.3423, 0, 0.7622]], "relaxed_in": "r²SCAN", "starting_structure": "a calculated one from the Open Quantum Materials Database"}, "ground_state": {"method": "r²SCAN", "program": "dft", "energy_above_hull_meV_per_atom": 52, "magnetic_order": "none"}, "notes_on_the_results": {"notes": ["The free electrons' plasma energy is 8.50 eV (8.7 along b, 8.5 at 5° from a and 8.3 nearly perpendicular to the ab plane). The mean ε₁ first rises through zero at 3.73 eV, but with an ε₂ of 4.4 that is too damped to count as a plasmon. With such a loss a zero counts only if its width is under a fifth of its energy, and this one's width is 3.15 eV. The mean ε has no plasmon up to 23 eV.", "Up to 8 eV, the mean ε₂ of the transitions between bands has a local peak of 5.7 at 4.1 eV. It is already over 1 at 0.3 eV, the lowest energy that is looked at, so no onset is given. But it falls under 1 higher up. Counting only energies below 5 eV, it stays there longest from 1.46 eV, and that stretch ends at 1.93 eV.", "Between 0.5 and 5 eV, a small sphere of it in water absorbs with its most prominent peak at 3.05 eV, where its cross-section for each volume is 99 μm² per μm³ and ε is −3.4 + 2.9i for the polarisation that absorbs most. The sphere's plasmon needs ε₁ near −3.5 and a small ε₂.", "From 3.64 eV to 4.00 eV, ε₁ is negative for one polarisation and positive for another, and that is the widest of several such stretches. But to count as hyperbolic it has to be larger in size than ε₂ in both, and no such range is 0.05 eV wide. Within that stretch it comes nearest at 3.73 eV, where ε is −0.26 + 4.4i nearly perpendicular to the ab plane and 0.27 + 4.8i at 4° from a.", "The remaining notes are on the crystal's structure and ground state.", "Another structure of this formula, one from OQMD in space group I4/mmm, lies 16 meV per atom below the crystal."]}, "run_times": {"this_property": ["r²SCAN single point with independent-particle optics (9 atoms, 432 k-points, 133 bands, k·p interpolation between the k-points): 2.7 min on 4 vCPUs (Intel Xeon)."]}}